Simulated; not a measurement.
{"formula": "Mn3O4", "space_group": "I4_1/amd", "property": "the elastic constants, and the bulk, shear and Young's moduli", "method": {"name": "small strains, starting from the crystal as relaxed in MS2", "program": "VASP 6.6.1", "run_in": "MS2", "as_run": ["VASP strained the relaxed crystal, in MS2."], "in_general": "The cell is strained slightly along each independent direction, its atoms are relaxed, and the elastic constants are read from the stresses, in the ground state's own method and magnetic order. The moduli are Hill's means for a dense polycrystal at 0 K. They say how a perfect crystal gives at first, and nothing of when it yields or breaks. Our DFT code, VASP or ABINIT gives the forces and stresses, and our own scripts fit the constants to them. Outside our DFT code they also relax the atoms, and they correct VASP's stress for its cutoff."}, "notes": ["VASP strained the relaxed crystal, in MS2."], "structure": {"origin_choice": 2, "cell": {"a": 5.736, "c": 9.427}, "sites": [["Mn", "4a", 0, 0.75, 0.125], ["Mn", "8d", 0, 0, 0.5], ["O", "16h", 0, 0.0266, 0.2574]], "relaxed_in": "MS2", "starting_structure": "a measured one from the Crystallography Open Database"}, "values": {"bulk_modulus_in_GPa": 140, "shear_modulus_in_GPa": 45, "Young's_modulus_in_GPa": 122}, "notes_on_the_results": {"notes": ["Elastic constants in GPa (atoms relaxed under strains of about 1%, x along a and y in the plane of a and b, averaged over magnetic domains): C₁₁ = 263, C₁₂ = 90.3, C₁₃ = 106, C₃₃ = 161, C₄₄ = 45.0, C₆₆ = 24.9.", "A polycrystal, by Hill's mean: bulk modulus 140 GPa, shear modulus 45.0 GPa, Young's modulus 122 GPa, Poisson's ratio 0.36."]}, "run_times": {"this_calculation": ["The learned potential PET-OMat, finite-difference Hessian to precondition DFT's relaxation, 7 runs (14 atoms): 9 to 12 s each on 4 vCPUs (AMD EPYC), summing to 72 s.", "VASP, MS2 relaxation in a fixed cell for the elastic constants, 3 runs (14 atoms, 5×5×5 k-mesh, spin-polarised): from 12 min (2 steps) to 25 min (5 steps) on 16 vCPUs, summing to 59 min.", "VASP, MS2 relaxation in a fixed cell for the elastic constants, 4 runs (14 atoms, 5×5×5 k-mesh, spin-polarised): from 18 min (3 steps) to 30 min (8 steps) on 32 vCPUs, summing to 91 min.", "Together these used 64 vCPU-hours."]}}